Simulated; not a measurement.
{"formula": "SrAg6Al6", "space_group": "Immm", "property": "Bader charges", "method": {"name": "r²SCAN, with Bader's analysis of the density", "program": "our DFT code", "known_error": "In our tests on over 100 crystals, our DFT code's and VASP's mean charges of an element differed by 0.01 e in the median, and by about 0.3 e at most, in perchlorates, where our DFT code's match a calculation with all the electrons."}, "notes": ["Sites are numbered by element in the order of the structure's list, and are given only where an element's atoms differ by 0.05 e or more.", "A Bader charge is not an oxidation state: in a salt it's usually smaller, and in an alloy it also counts how the atoms share the space.", "Our own script averages the atoms' charges, and gives any maximum of the density on a bond between two like atoms of a non-metal or metalloid to those atoms.", "Electrons between the atoms, as in an electride, count as an atom's unless the density has a maximum there."], "values": {"mean_charges_e": {"Sr": 1.32, "Ag": -0.79, "Al": 0.57}, "charges_of_unlike_sites_e": {"Ag1": -0.61, "Ag2": -0.69, "Ag3": -1.06, "Al1": 0.45, "Al2": 0.63}, "mean_basin_volumes_Å3": {"Sr": 17.6, "Ag": 22.2, "Al": 13.9}}, "structure": {"cell": {"a": 5.392, "b": 9.167, "c": 9.463}, "sites": [["Sr", "2a", 0, 0, 0], ["Ag", "4g", 0, 0.342, 0], ["Ag", "4i", 0, 0, 0.3481], ["Ag", "4j", 0.5, 0, 0.2008], ["Al", "4h", 0, 0.2645, 0.5], ["Al", "8k", 0.25, 0.25, 0.25]], "relaxed_in": "r²SCAN", "starting_structure": "a calculated one from the Alexandria database"}, "ground_state": {"method": "r²SCAN", "program": "our DFT code", "energy_above_hull_meV_per_atom": 17, "magnetic_order": "none"}, "run_times": {"this_property": ["Our DFT code, r²SCAN single point with Bader charges (13 atoms, 384 k-points): 15 s on 16 vCPUs (AMD EPYC)."]}}